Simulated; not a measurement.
{"what": "The passage of one Pb atom through monolayer 1H-MoS₂ with Re in place of one Mo.", "series": ["Metals through monolayer 1H-MoS₂ with Re in place of one Mo (the metal changes)", "Pb through openings in monolayer 1H-MoS₂ (the opening changes)"], "method": "Plane-wave PAW DFT in our DFT code, with a smooth cutoff about 450 eV, Gaussian smearing of 0.01 eV, a dipole correction and a search for lower electronic states at each minimum and top. Structures, and every value that names no other method, are from r²SCAN+rVV10 on Γ alone, at its own lattice constant. The values of HSE06+rVV10, rev-vdW-DF2, RPBE are single points at those structures, and not their own minima or saddles. HSE06's rVV10 has our DFT code's own fitted damping. RPBE has no dispersion. Each value under energies includes the change that r²SCAN+rVV10 gave on a Γ-centred 3×3 k-mesh. The periodic cell is neutral, with one guest, and the sheet free-standing, with no substrate, metal film or field. Energies are static, with no zero-point or thermal terms, and with collinear spin and no spin–orbit coupling.", "search": "The learned potential PET-MAD-S 1.6 proposed the structures: it dropped the atom on up to ten spots of each face (or of one, where they're alike) and put it at 16 random places in the sheet, all within 2.4 Å of the defect's middle, and relaxed 8 ways through, of which 3 had their minima relaxed in DFT. The minima and tops given here were then relaxed in r²SCAN+rVV10, with every atom free and the cell fixed, the tops by a climbing elastic band. The atom was also dropped into the widest channel in r²SCAN+rVV10 itself. The path is the lowest over all those hops, which may be joined through copies by symmetry. Hops that looked far lower than the highest weren't climbed. No path was tried on which the atom stays behind in place of one of the sheet's, so a lower route may exist.", "lab_check": "The barriers are unchecked, as we found no measured one for a metal's passage through a known opening. Against related measurements, mostly on supported sheets or bulk crystals, r²SCAN+rVV10 missed two of our marks. Taking a top under the free atom's energy plus 0.3 eV as passable, it gave 4 of 5 reported outcomes (3 of them inferred with DFT's help), but not the only one that was blocked, Au at bilayer silica. For K on graphene it gave a binding 46% (0.46 eV) stronger, and a height just over 7% lower, than those on graphite, against marks of 25% and 7%. It met our marks on 6 bond lengths in graphene's holes (1.2% off on average; 4 are EXAFS fits of N-doped carbon powders) and on adatoms' sites and magnetism (5 of 6 right, but not Co's site).", "known_errors": "The search can miss a lower path or minimum. A second one, with other random starts and twice the effort, moved 5 of 58 random cases' barriers by over 0.1 eV: one down by 0.4 eV (53%), and four up by 8 to 14%. Another learned potential led DFT to a barrier over 0.1 eV lower in 2 of 27 (by 4 to 5%), and to such a deeper minimum in 1 of 28 (by 7% of its binding). Cells about twice as large moved 10 barriers by 0.05 eV on average (1.5% of their mean, but 45% of the smallest), and their binding energies by up to 7%, though the cases that depend most on the k-mesh weren't among them. In 4 cases VASP, on the same structures, differed by up to 0.02 eV in the barrier (at most 8%) and up to 0.13 eV in the binding energy (29% of that one).", "definitions": "A minimum counts if the guest has pulled none of the sheet's atoms from its place and lies within 3.2 Å of the defect's axis, or else only where no other was found. A landing is the lowest such one that an atom dropped from that side relaxed into, which can lie within the sheet, or at which the proposed paths stopped at over 2.1 Å from the middle on that side, if the way from there has the same top. A barrier is the path's top over that landing, so it leaves out the energy to get away again afterwards. The binding energy is the free atom's and the empty sheet's, less that of the deepest minimum that counts, which needn't lie on the path. A height is over the sheet's middle plane, as that lies about the atom. The solid metal is fcc Pb.", "empty_sheet": {"cell": "Mo26S54Re1", "unstrained_lattice_constant_A": 3.172, "faces_are_alike": true, "widest_straight_channel_radius_to_the_nuclei_A": 1.83, "cell_moment_muB": {"r²SCAN+rVV10": 1.0, "HSE06+rVV10": 1.0, "rev-vdW-DF2": 1.0, "RPBE": 1.0}, "about_the_moments": "On the finer k-mesh r²SCAN+rVV10 gives the cell 0.78 μB, so these moments, and the splitting of any levels, come partly from the coarser one.", "highest_filled_and_lowest_empty_level_from_the_upper_vacuum_eV": {"r²SCAN+rVV10": [-4.59, -4.41], "HSE06+rVV10": [-4.72, -4.29]}, "about": "This is the lowest form that was found from starts near the plain cut. One whose atoms have hopped to other sites could be lower.", "largest_move_as_the_opening_relaxed_A": 0.03}, "free_atom_moment_muB": {"r²SCAN+rVV10": 2.0, "HSE06+rVV10": 2.0, "rev-vdW-DF2": 2.0, "RPBE": 2.0}, "outcome": "In r²SCAN+rVV10 the cell's moment is 3 μB at the upper landing and 1 at the top, so the barrier assumes that the spin changes freely on the way.", "energies": {"barrier_from_above_eV": {"r²SCAN+rVV10": 6.3, "HSE06+rVV10": 5.44, "rev-vdW-DF2": 6.27, "RPBE": 6.82}, "binding_energy_eV": {"r²SCAN+rVV10": 1.14, "HSE06+rVV10": 1.13, "rev-vdW-DF2": 1.2, "RPBE": 0.62}, "top_over_the_free_atom_eV": {"r²SCAN+rVV10": 5.17, "HSE06+rVV10": 4.3, "rev-vdW-DF2": 5.06, "RPBE": 6.2}, "deepest_minimum_over_the_solid_metal_eV": {"r²SCAN+rVV10": 1.97}, "top_over_the_solid_metal_eV": {"r²SCAN+rVV10": 8.27}, "deepest_minimum_over_an_adatom_on_the_perfect_sheet_eV": {"r²SCAN+rVV10": -0.02, "HSE06+rVV10": -0.03, "rev-vdW-DF2": -0.04, "RPBE": -0.02}, "top_over_an_adatom_on_the_perfect_sheet_eV": {"r²SCAN+rVV10": 6.28, "HSE06+rVV10": 5.41, "rev-vdW-DF2": 6.23, "RPBE": 6.79}}, "agreement": {"barrier_from_above": "The 4 functionals span 1.38 eV (22% of r²SCAN+rVV10's value), and agree on the sign.", "binding_energy": "The 4 functionals span 0.58 eV (51% of r²SCAN+rVV10's value), and agree on the sign.", "top_over_the_free_atom": "The 4 functionals span 1.90 eV (37% of r²SCAN+rVV10's value), and agree on the sign."}, "rates": {"about": "log₁₀ of the passages a second of an atom at the upper landing, by Arrhenius's law with an assumed, and not calculated, attempt frequency of 10¹³ per second. It leaves out getting away on the far side, and the atom's leaving by easier ways.", "at_100_C": {"r²SCAN+rVV10": -72.1, "HSE06+rVV10": -60.5, "rev-vdW-DF2": -71.7, "RPBE": -79.1, "spread_in_decades": 18.6}, "at_400_C": {"r²SCAN+rVV10": -34.2, "HSE06+rVV10": -27.7, "rev-vdW-DF2": -33.9, "RPBE": -38.1, "spread_in_decades": 10.3}}, "landing_from_above": {"height_A": 4.15, "nearest_neighbours_A": {"S": [2.63]}, "guest_hirshfeld_moment_muB": 1.3, "guest_bader_charge_e": 0.37, "largest_move_of_a_sheet_atom_A": 0.03, "cell_moment_muB": {"r²SCAN+rVV10": 3.0, "HSE06+rVV10": 3.0, "rev-vdW-DF2": 1.0, "RPBE": 1.0}, "about_the_moments": "On the finer k-mesh r²SCAN+rVV10 gives the cell 1.43 μB, so these moments, and the splitting of any levels, come partly from the coarser one.", "highest_filled_and_lowest_empty_level_from_the_upper_vacuum_eV": {"r²SCAN+rVV10": [-4.3, -4.14], "HSE06+rVV10": [-4.39, -4.02]}}, "top_of_the_path": {"height_A": 0.7, "nearest_neighbours_A": {"S": [2.32, 2.61], "Re": [2.48], "Mo": [2.85, 2.85]}, "guest_hirshfeld_moment_muB": 0.02, "guest_bader_charge_e": 0.77, "sheet_bonds_opened": ["Mo–Re from 3.18 to 4.86 Å", "Mo–Re from 3.18 to 4.86 Å", "Re–S from 2.38 to 4.75 Å", "Re–S from 2.38 to 3.98 Å"], "sheet_bonds_made": ["Re–S from 3.99 to 2.44 Å", "Re–S from 3.99 to 2.61 Å"], "largest_move_of_a_sheet_atom_A": 1.57, "cell_moment_muB": {"r²SCAN+rVV10": 1.0, "HSE06+rVV10": 1.0, "rev-vdW-DF2": 1.0, "RPBE": 1.0}, "highest_filled_and_lowest_empty_level_from_the_upper_vacuum_eV": {"r²SCAN+rVV10": [-5.01, -4.72], "HSE06+rVV10": [-5.3, -4.52]}, "energy_of_bending_the_sheet_alone_eV": 7.98}, "path": {"about": "From above to below, in r²SCAN+rVV10, without the finer mesh. Energies count from the landing from above, and the images' include the smearing's entropy.", "steps": [{"minimum_eV": 0.0, "height_A": 4.15, "nearest_neighbours_A": {"S": [2.63]}}, {"hop": "climbed", "top_eV": 6.37, "images_height_A": [4.15, 3.94, 2.45, 0.7, -0.41, -1.3, -2.87, -4.12, -4.15], "images_eV": [0.0, 0.14, 2.54, 6.37, 6.31, 6.29, 1.15, 0.01, 0.0], "images_cell_moment_muB": [3.0, 3.0, 1.0, 1.0, 1.0, 1.0, 1.0, 3.0, 3.0]}, {"minimum_eV": 0.0, "height_A": -4.15, "nearest_neighbours_A": {"S": [2.63]}}], "crosses_this_far_from_the_axis_A": 0.8, "higher_paths_tops_eV": [6.39, 7.19]}, "structures": {"about": "Cartesian positions in Å, from r²SCAN+rVV10, of the guest and of 24 of the sheet's atoms about its way.", "cell": [[14.276, 8.242, 0.0], [-14.276, 8.242, 0.0], [0.0, 0.0, 17.0]], "empty": ["Mo 3.18 0.01 0.00", "S -3.18 1.84 1.56", "S -3.18 1.84 -1.56", "Re 0.00 0.00 0.00", "S 1.57 -0.91 1.54", "S 1.57 -0.91 -1.54", "Mo -1.60 2.75 0.00", "S 0.00 1.81 1.54", "S 0.00 1.81 -1.54", "Mo 1.60 2.75 0.00", "S 3.18 1.84 1.56", "S 3.18 1.84 -1.56", "Mo -1.58 -2.76 0.00", "S 0.00 -3.67 1.56", "S 0.00 -3.67 -1.56", "Mo 1.58 -2.76 0.00", "S 3.17 -3.66 1.56", "S -3.17 -3.66 1.56", "S -3.17 -3.66 -1.56", "S -4.76 -0.91 1.56", "S -4.76 -0.91 -1.56", "Mo -3.18 0.01 0.00", "S -1.57 -0.91 1.54", "S -1.57 -0.91 -1.54"], "landing_from_above": ["Pb -1.39 -0.80 4.14", "Mo 3.18 0.01 0.00", "S -3.18 1.83 1.56", "S -3.18 1.84 -1.57", "Re 0.02 0.01 -0.02", "S 1.57 -0.90 1.54", "S 1.58 -0.91 -1.55", "Mo -1.60 2.74 0.00", "S 0.00 1.81 1.54", "S 0.01 1.82 -1.55", "Mo 1.60 2.75 0.00", "S 3.18 1.84 1.56", "S 3.18 1.84 -1.56", "Mo -1.58 -2.78 -0.02", "S -0.01 -3.67 1.56", "S 0.01 -3.68 -1.57", "Mo 1.58 -2.75 0.00", "S 3.16 -3.66 1.56", "S -3.17 -3.66 1.56", "S -3.18 -3.67 -1.57", "S -4.75 -0.91 1.56", "S -4.77 -0.92 -1.57", "Mo -3.20 0.02 -0.02", "S -1.57 -0.91 1.52", "S -1.57 -0.91 -1.53"], "top_of_the_path": ["Pb -0.70 -0.40 0.92", "Mo 3.60 -0.21 -0.02", "S -3.23 1.86 1.66", "S -3.14 1.74 -1.40", "Re 1.35 0.78 0.19", "S 2.04 -1.03 1.70", "S 1.70 -0.94 -1.40", "Mo -1.63 2.85 0.11", "S 0.13 2.28 1.70", "S 0.04 1.95 -1.40", "Mo 1.61 3.22 -0.02", "S 3.13 1.81 1.51", "S 3.08 1.78 -1.49", "Mo -1.79 -2.94 0.20", "S -0.01 -3.73 1.66", "S -0.06 -3.59 -1.40", "Mo 1.65 -2.83 0.12", "S 3.29 -3.74 1.58", "S -3.43 -3.89 1.62", "S -3.25 -3.71 -1.51", "S -5.08 -1.02 1.62", "S -4.83 -0.96 -1.51", "Mo -3.44 -0.08 0.20", "S -2.38 -1.37 2.19", "S -1.83 -1.06 -1.34"]}, "run_times": ["relaxation with r²SCAN+rVV10 in our DFT code (3 atoms): 6 s on 8 vCPUs (AMD EPYC).", "starting structures, relaxed by the learned potential PET-MAD-S 1.6 (81 atoms): 41 s on 4 vCPUs (AMD EPYC).", "r²SCAN+rVV10 relaxations in our DFT code, with searches for lower electronic states, 13 runs (81 to 82 atoms): 72 to 1,461 s each on 16 vCPUs (AMD EPYC, AMD EPYC 9755, Intel Xeon).", "a search for resting places and paths, by the learned potential PET-MAD-S 1.6 (82 atoms): 2,252 s on 8 vCPUs (AMD EPYC).", "r²SCAN+rVV10 climbing elastic band in our DFT code, with a search for lower electronic states at its top, 6 runs (82 atoms): 1,259 to 3,442 s each on 16 vCPUs (AMD EPYC, Intel Xeon).", "single points in our DFT code, with searches for lower electronic states, by r²SCAN+rVV10, rev-vdW-DF2, RPBE, 4 runs (1 to 82 atoms): 247 to 2,191 s each on 16 vCPUs (AMD EPYC, Intel Xeon).", "HSE06+rVV10 single point in our DFT code, started from r²SCAN+rVV10's, with searches for lower electronic states, 2 runs (82 atoms): 36 to 49 s each on one H100.", "single points in our DFT code, with searches for lower electronic states, by r²SCAN+rVV10 (81 atoms): 239 s on 16 vCPUs (Intel Xeon).", "HSE06+rVV10 single point in our DFT code, started from r²SCAN+rVV10's, with searches for lower electronic states, 2 runs (1 to 81 atoms): 20 to 29 s each on one H200.", "r²SCAN+rVV10 relaxation of the solid metal in our DFT code (1 atoms): 16 s on 8 vCPUs (AMD EPYC)."]}